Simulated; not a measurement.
{"series": "On chlorides, heavier halides and chlorinated surfaces, a metal atom takes as many SCH₃ as its valence", "what_changes": "the surface", "about": "These values are gathered from the members' own records, and the series may have further members that aren't given here. A pair of members is compared in the methods that have both. The methods disagree on it if two put it in opposite orders, each by more than any stated margin, and it's otherwise too close to tell if one is within that margin. Signs are counted likewise. A percentage is null where the mean size is within the margin. Agreement between methods doesn't show that they're right.", "quantities": [{"quantity": "the energy to take up the last ligand from its acid, in eV"}, {"quantity": "the energy for the atom to leave with its ligands, in eV"}, {"quantity": "the energy of the whole removal from this site, in eV"}, {"quantity": "the energy of the whole removal from the bulk crystal, in eV", "methods_and_checks": ["A model of a step in thermal atomic layer etching. Materials and reagents are varied systematically, so this pair needn't be a known or workable etch. Each value is the energy of its equation's right side less the left, so a large positive one is a very unfavourable step. What isn't in square brackets is a gas. Each gas is the one written molecule, though some would condense or form dimers, as those of Al and Ga do strongly. Plane-wave PAW DFT, with no zero-point terms. Learned potentials proposed the structures, r²SCAN+rVV10 converged them, and any other method is a single point on those. RPBE has no dispersion term, so can put a state that dispersion binds, as it does a large adsorbed molecule, far too high. This sort missed our check against the temperatures at which chlorosilanes and TiCl₄ begin to etch fluoride powders, which tests only an order. Over 17 cases, the energy of an atom's whole removal from one flat face in r²SCAN+rVV10 put 28 of 38 like pairs (74%) in the measured order, where the mark was 75% and chance gives 50%. Those cases rest on seven slabs, and no other ligand or sort of surface was tested. With two or more ligands on the atom, one search alone can miss a far lower form. "], "members": [{"member": "CuCl(110)", "note": "[Cu's share of the crystal] + CH₃SH → Cu(SCH₃) + HCl. It doesn't depend on the face. Its own record lists a doubt.", "r²SCAN+rVV10": 2.98, "HSE06-D3(BJ)": 2.97, "rev-vdW-DF2": 2.46, "RPBE": 1.63, "ωB97M-V": 2.82}, {"member": "CuCl₂(001)", "note": "[Cu's share of the crystal] + 2 CH₃SH → Cu(SCH₃)₂ + 2 HCl. It doesn't depend on the face.", "r²SCAN+rVV10": 2.03, "HSE06-D3(BJ)": 2.24, "rev-vdW-DF2": 1.47, "RPBE": 0.51}, {"member": "LaCl₃(10-10)", "note": "[La's share of the crystal] + 3 CH₃SH → La(SCH₃)₃ + 3 HCl. It doesn't depend on the face.", "r²SCAN+rVV10": 6.03, "HSE06-D3(BJ)": 6.13, "rev-vdW-DF2": 5.66, "RPBE": 4.18, "ωB97M-V": 6.45}, {"member": "MgCl₂(10-14)", "note": "[Mg's share of the crystal] + 2 CH₃SH → Mg(SCH₃)₂ + 2 HCl. It doesn't depend on the face.", "r²SCAN+rVV10": 4.54, "HSE06-D3(BJ)": 4.51, "rev-vdW-DF2": 4.12, "RPBE": 3.23, "ωB97M-V": 4.53}, {"member": "MnCl₂(10-14)", "note": "[Mn's share of the crystal] + 2 CH₃SH → Mn(SCH₃)₂ + 2 HCl. It doesn't depend on the face.", "r²SCAN+rVV10": 3.77, "HSE06-D3(BJ)": 3.88, "rev-vdW-DF2": 3.23, "RPBE": 2.22, "ωB97M-V": 4.05}, {"member": "NiCl₂(10-14)", "note": "[Ni's share of the crystal] + 2 CH₃SH → Ni(SCH₃)₂ + 2 HCl. In r²SCAN+rVV10 another spin of Ni(SCH₃)₂ lies within 0.3 eV, which the other methods didn't calculate and may prefer. It doesn't depend on the face. RPBE is less sure here.", "r²SCAN+rVV10": 3.37, "HSE06-D3(BJ)": 3.38, "rev-vdW-DF2": 2.67, "RPBE": 1.56, "ωB97M-V": 3.61}], "agreement": {"margin": 0.03, "all methods but RPBE": {"on_each_member's_sign": {"agree": 6, "disagree": 0}, "on_each_pair's_order": {"agree": 15, "disagree": 0}}, "all methods": {"on_each_member's_sign": {"agree": 6, "disagree": 0}, "on_each_pair's_order": {"agree": 14, "disagree": 1}}, "HSE06-D3(BJ) against r²SCAN+rVV10": {"on_each_member's_sign": {"agree": 6, "disagree": 0}, "on_each_pair's_order": {"agree": 15, "disagree": 0}, "mean_difference": 0.065, "mean_absolute_difference_as_percent_of_the_mean_size": 2.1, "mean_absolute_difference_in_changes_between_members_as_percent_of_their_mean_size": 6.6}, "rev-vdW-DF2 against r²SCAN+rVV10": {"on_each_member's_sign": {"agree": 6, "disagree": 0}, "on_each_pair's_order": {"agree": 15, "disagree": 0}, "mean_difference": -0.518, "mean_absolute_difference_as_percent_of_the_mean_size": 13.7, "mean_absolute_difference_in_changes_between_members_as_percent_of_their_mean_size": 8.3}, "ωB97M-V against r²SCAN+rVV10": {"on_each_member's_sign": {"agree": 5, "disagree": 0}, "on_each_pair's_order": {"agree": 10, "disagree": 0}, "mean_difference": 0.154, "mean_absolute_difference_as_percent_of_the_mean_size": 5.4, "mean_absolute_difference_in_changes_between_members_as_percent_of_their_mean_size": 19.9}, "RPBE against r²SCAN+rVV10": {"on_each_member's_sign": {"agree": 6, "disagree": 0}, "on_each_pair's_order": {"agree": 14, "disagree": 1}, "mean_difference": -1.57, "mean_absolute_difference_as_percent_of_the_mean_size": 41.3, "mean_absolute_difference_in_changes_between_members_as_percent_of_their_mean_size": 16.4}}}]}